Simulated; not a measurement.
{"material": "amorphous Zr₆₂Ba₃₈ oxide", "nominal_atomic_percent": {"Ba": 14.5, "O": 61.83, "Zr": 23.66}, "how_its_cells_were_made": "The learned potential PET-MAD-S 1.6 cooled 6 melts of about 101 atoms (starting temperature 4200 to 4400 K) at 92 to 97 K/ps, with its pressure corrected to DFT's, to 45% of their starting temperature, and then to 300 K in a few ps. VASP, in r²SCAN+rVV10 without spin, then relaxed each glass's atoms and volume at 0 K. Springs kept the hot anions from pairing. So fast a quench leaves more disorder than a real glass has, and the composition may really crystallise or unmix.", "cell": "Number 6 of 6. One cell's values scatter about the glass's.", "atoms_in_the_cell": {"Ba": 14, "O": 62, "Zr": 24}, "structure": {"method": "A learned potential's quench, last relaxed in r²SCAN+rVV10 by our DFT code.", "cubic_cell_side_angstrom": 11.776, "positions_angstrom": {"Ba": [[10.61, 2.58, 0.54], [1.63, 10.42, 1.62], [4.05, 5.17, 3.54], [4.99, 9.34, 3.51], [5.47, 9.02, 8.69], [1.93, 2.57, 6.79], [2.12, 3.03, 11.03], [11.74, 11.37, 5.27], [2.2, 8.22, 6.13], [6.01, 3.57, 0.6], [10.1, 8.16, 7.49], [8.37, 2.6, 3.52], [7.69, 11.62, 6.46], [10.41, 8.56, 11.26]], "O": [[2.65, 11.09, 11.15], [10.24, 4.22, 2.49], [9.29, 7.14, 3.91], [11.17, 6.79, 1.87], [4.68, 1.42, 6.82], [0.07, 5.01, 11.24], [2.71, 6.45, 8.07], [2.22, 11.71, 7.08], [8.38, 7.49, 0.84], [0.76, 0.66, 9.47], [6.85, 4.77, 5.77], [3.95, 4.4, 6.06], [1.71, 9.24, 8.68], [10.35, 3.08, 9.86], [5.75, 6.07, 0.15], [5.64, 2.96, 3.74], [7.93, 6.98, 6.66], [2.5, 10.31, 4.47], [11.49, 8.83, 5.45], [5.9, 3.59, 7.86], [3.9, 11.51, 1.77], [8.97, 0.74, 1.7], [11.36, 1.56, 6.93], [8.73, 4.97, 0.27], [8.73, 10.3, 0.43], [9.44, 0.47, 10.37], [7.39, 9.65, 2.6], [3.06, 1.36, 4.2], [10.12, 4.08, 5.13], [5.44, 0.05, 4.4], [4.57, 9.84, 6.37], [3.43, 3.35, 8.87], [10.88, 9.69, 2.64], [7.17, 4.57, 9.85], [0.02, 6.93, 9.08], [5.08, 8.8, 1.02], [3.75, 8.19, 10.29], [11.69, 4.32, 7.78], [6.13, 1.03, 1.24], [1.27, 4.37, 2.16], [2.65, 5.83, 11.1], [9.02, 1.75, 7.92], [9.03, 4.42, 8.09], [3.63, 2.77, 1.86], [2.9, 6.85, 1.81], [0.91, 3.12, 4.49], [9.21, 11.54, 4.41], [5.64, 7.05, 4.35], [7.57, 5.23, 3.0], [10.17, 10.73, 7.78], [6.8, 1.36, 9.53], [7.14, 8.21, 10.47], [7.49, 2.12, 5.77], [0.84, 1.2, 1.78], [8.12, 2.44, 11.56], [1.07, 7.95, 11.62], [5.6, 6.34, 8.31], [6.3, 10.8, 11.23], [4.4, 1.87, 10.93], [0.63, 6.47, 4.34], [9.26, 6.54, 9.69], [4.27, 11.65, 9.18]], "Zr": [[1.92, 2.39, 2.84], [4.84, 1.2, 2.88], [7.04, 9.11, 0.55], [2.24, 11.12, 9.1], [7.4, 6.4, 4.71], [9.15, 5.89, 1.95], [11.07, 7.95, 3.74], [1.9, 7.43, 9.71], [4.09, 5.03, 7.94], [9.07, 10.73, 2.62], [4.98, 1.82, 8.89], [8.31, 2.82, 9.57], [11.64, 4.66, 3.86], [7.64, 6.27, 10.92], [1.15, 6.13, 0.87], [5.74, 2.92, 5.81], [10.6, 0.6, 8.72], [10.23, 3.23, 6.91], [7.24, 5.35, 7.71], [4.14, 7.19, 0.2], [7.88, 0.41, 11.68], [3.7, 11.46, 5.66], [4.52, 11.75, 11.61], [10.81, 5.14, 9.46]]}}, "density": {"method": "The volume that VASP's r²SCAN+rVV10 gave after the learned potential's quench.", "known_error": "It was 4% from the measured density (root mean square) in 45 oxide glasses and dense films.", "g_per_cm3": 5.19}, "thermal_conductivity": {"method": "Calculated by the harmonic theory of Allen and Feldman, in r²SCAN+rVV10 without spin, by our plane-wave PAW DFT code. That relaxed the cell's atoms again at its volume, to 0.003 eV/Å, and found its force constants by perturbation theory, at 500 eV and Γ. They were interpolated to 4×4×4 wavevectors, with the long-ranged forces of the Born charges. A mode's diffusivity sums its couplings to the others by the heat flux, and we gave that sum's delta function a Gaussian's standard deviation of 0.95 meV, which is four spacings of the lower half of the modes. The modes have Bose–Einstein statistics, and the structure is frozen at every temperature. Anharmonicity, the long free paths of sound waves, any electrons' heat and a film's interfaces are left out.", "known_error": "It usually reads low, and it failed its check on films. For about 55 bulk oxide glasses at room temperature, it gave a median 0.8 of the measured value, and 0.65 to 1.1 for eight in ten. About a quarter of those were measured as diffusivities, which we multiplied by our own heat capacities. For 19 oxide and nitride films the median was 0.8 too, but that range was 0.5 to 1.6, and it predicted the changes between one laboratory's films no better than assuming none. In–Zn and In–Ga–Zn oxides read 0.45 to 0.75, and no oxide of Hf or Zr could be checked. Other temperatures are nearly unchecked, and the cold values can be much lower still, as Si₃N₄'s was at 100 K.", "cautions": ["Some of these results are doubtful; see the notes after them."], "at_300_k_w_per_m_k": 0.633, "along_x_y_and_z_at_300_k_w_per_m_k": [0.633, 0.609, 0.657], "by_temperature_w_per_m_k": {"100 K": 0.356, "150 K": 0.467, "200 K": 0.544, "250 K": 0.597, "300 K": 0.633, "400 K": 0.678, "500 K": 0.702, "600 K": 0.716}, "notes_on_the_results": {"cautions": ["In this cell, some interpolated modes away from Γ are imaginary, and are left out."]}}, "dielectric_response": {"method": "Perturbation theory in r²SCAN+rVV10 by our DFT code, on a shifted 2×2×2 mesh, with the ions' part from the harmonic modes at Γ. One soft mode can dominate that part in a cell.", "known_error": "These weren't themselves checked against measurements. In 356 oxide cells both constants were a median 2% above those of a method in VASP, whose static constant erred by about 25% against measured oxides. That one was 1.6 to 1.8 times too high for five of nine films with much La or Zr, and only 0.4 to 0.6 of the four highest measured constants, those of Nb₂O₅, SrTa₂O₆, LaLuO₃ and a bismuth borate.", "electronic_dielectric_constant": 3.87, "static_dielectric_constant": 19.1, "mean_born_charges_e": {"Ba": 2.79, "O": -2.45, "Zr": 4.69}}, "run_times": ["r²SCAN+rVV10 relaxation, perturbation theory with a field and Allen–Feldman sums in our DFT code (100 atoms): 647 s on 16 vCPUs (AMD EPYC)."]}